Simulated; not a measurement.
{"formula": "BaLa2ZnO5", "space_group": "I4/mcm", "property": "large polarons", "method": {"name": "r²SCAN, by Fröhlich's model and Feynman's solution of it, from the band masses, the Born charges and the vibrations at Γ", "program": "dft", "known_error": "In our tests on six simple semiconductors and halides, the electrons' coupling lay within 20% of the value that follows from measurements in five (listed by Devreese, arXiv:cond-mat/0004497) and was half of it in CuCl (whose measured phonon we took from memory), and holes, edges of d or f bands and compounds of Pb, Bi or Po weren't tested."}, "notes": ["Masses are in electron masses, at the polar phonons' energy from each band edge, and α is the Fröhlich coupling. The model leaves out short-range forces, which can trap a carrier whatever its α.", "Here k is in the reciprocal vectors of the cell that is given.", "The remaining notes are on the crystal's structure and ground state.", "The gap in r²SCAN is typically 20 to 30% too narrow, by our tests."], "values": {"electron_frohlich_coupling": 3.05, "electron_polaron_binding_meV": 176, "electron_polaron_mass_m_e": 1.9, "hole_frohlich_coupling": 3.51, "hole_polaron_binding_meV": 205, "hole_polaron_mass_m_e": 3.2, "mean_longitudinal_polar_phonon_meV": 55}, "structure": {"cell": {"a": 6.905, "c": 11.587}, "sites": [["Ba", "4a", 0, 0, 0.25], ["La", "8h", 0.1748, 0.6748, 0], ["Zn", "4b", 0, 0.5, 0.25], ["O", "4c", 0, 0, 0], ["O", "16l", 0.1453, 0.6453, 0.3661]], "relaxed_in": "r²SCAN", "starting_structure": "a measured one from the Crystallography Open Database"}, "ground_state": {"method": "r²SCAN", "program": "dft", "energy_above_hull_meV_per_atom": 0, "magnetic_order": "none"}, "notes_on_the_results": {"notes": ["ε∞ is 4.46 and ε₀ is 31.0, and 1/ε∞ − 1/ε₀, as a mean over directions, is 0.192. The longitudinal polar modes that screen most lie between 45 and 77 meV.", "Electrons, at the zone-boundary point k = (0, 0, 1): the conductivity mass is 0.93, and α uses ⟨√m⟩² = 1.0. Summed over the polar modes, α is 3.05, and with a mean phonon of 55 meV the length √(ħ/2mω) is 8.3 Å. The polaron is bound by 176 meV, and its mass is 1.9. With the band's anisotropy, the coupling is taken to add to the polaron's mass as α = 3.38 would in a round band. By direction and band, the masses run from about 0.70 to 2.5 or more, so one mass stands for them only roughly.", "Holes, at Γ: the conductivity mass is 1.4, and α uses ⟨√m⟩² = 1.3, over 2 bands. Summed over the polar modes, α is 3.51, and with a mean phonon of 55 meV the length √(ħ/2mω) is 7.2 Å. The polaron is bound by 205 meV, and its mass is 3.2. The bands' mixing, which is left out, would make the polaron heavier. By direction and band, the masses run from about 0.57 to 3.5 or more, so one mass stands for them only roughly."]}, "run_times": {"this_property": ["r²SCAN DFPT Γ-point phonons, permittivity and Born charges with their ground state (18 atoms, 32 k-points, 64-point k-mesh for the field's response in a reduced basis): 2.4 min on 16 vCPUs (AMD EPYC).", "r²SCAN single point with band energies, 2 runs (18 atoms, 32 k-points, bands at 49 k-points): 8 to 23 s each on 16 vCPUs (AMD EPYC).", "Together these used 47 vCPU-minutes."]}}